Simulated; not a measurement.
{"formula": "SrUO2(SeO3)2", "space_group": "P-1", "property": "relaxed structure and formation energy", "method": {"name": "r²SCAN", "program": "dft", "known_error": "On compounds of Pa to Cm in our tests, with or without rVV10, it missed over 50 measured formation enthalpies by 0.07 to 0.08 eV per atom and 147 volumes by 2.2% on average."}, "notes": ["A learned potential took the relaxation's first steps, and DFT finished it. No distortion of lower symmetry was looked for, except any that an order of spins or orbitals brings, so the crystal may be unstable against one.", "The values with spin–orbit coupling rest on a further run, with no atom moved. All the others leave it out. With Pa to Cm we haven't tested the coupling's effect on the formation energy against measurement, and it can differ much between functionals and between programs.", "The hull is built from a list of measured and predicted phases of these elements, in the same method. Most of those were relaxed by a learned potential and then loosely by DFT, which in a few left the potential's cell as it was.", "In our tests the cohesive energies of Th to Cm missed by up to 1 eV per atom.", "A label such as Se1 counts that element's sites, in the structure's order.", "Our list of phases has no other structure of this formula, so none was compared.", "Uranium has no stable isotope, so this crystal is radioactive.", "Where empty 5f levels set the gap, that in r²SCAN can be far narrower than a hybrid functional's, and we haven't tested it against measurement.", "With spin–orbit coupling a gap in r²SCAN is usually too narrow, so it needn't be nearer the real one than the gap without."], "values": {"formation_energy_eV_per_atom": -2.167, "energy_above_hull_meV_per_atom": 0, "cohesive_energy_eV_per_atom": 5.09, "band_gap_eV": 2.23, "gap_is_direct": true, "least_direct_gap_eV": 2.23, "density_g_per_cm3": 5.13, "volume_Å3_per_atom": 16.49, "magnetic_order": "none", "formation_energy_with_spin_orbit_eV_per_atom": -2.174, "band_gap_with_spin_orbit_eV": 2.02, "least_direct_gap_with_spin_orbit_eV": 2.04, "dimensions_of_bonding": 3, "is_polar": false, "nearest_neighbours_Å": {"Se–O": 1.67, "U–O": 1.78, "Sr–O": 2.45}, "neighbours": {"Sr": "8 O at 2.45 to 2.91 Å", "U": "7 O (2 at 1.78 to 1.81 and 5 at 2.31 to 2.62 Å, the nearest two 178° apart)", "Se1 and Se2": "3 O at 1.67 to 1.79 Å [SeO₃ trigonal pyramid]", "O1": "1 Se at 1.79 Å, 1 U at 2.31 Å and 2 Sr at 2.70 and 2.91 Å", "O2": "1 U at 1.78 Å", "O3": "1 Se at 1.71 Å, 1 U at 2.46 Å and 1 Sr at 2.59 Å", "O4 and O8": "1 Se at 1.67 Å and 2 Sr at 2.45 to 2.53 Å", "O5": "1 Se at 1.70 Å and 1 U at 2.33 Å", "O6": "1 Se at 1.73 Å and 2 U at 2.37 and 2.62 Å", "O7": "1 U at 1.81 Å and 1 Sr at 2.68 Å"}, "shortest_distances_of_other_pairs_Å": {"Sr–Sr": 3.95}, "lowest_mixture_of_other_formulas": [{"formula": "UO2(SeO3)", "space_group": "P2_1/m", "share_of_atoms": 0.583, "formation_energy_eV_per_atom": -2.212, "structure_is_from": "the Materials Project"}, {"formula": "SrSeO3", "space_group": "P2_1/m", "share_of_atoms": 0.417, "formation_energy_eV_per_atom": -2.052, "structure_is_from": "the Materials Project"}], "energy_above_that_mixture_meV_per_atom": -21}, "measured": ["Measured at an unlisted temperature: a = 5.672 Å, b = 6.763 Å, c = 11.262 Å, α = 104.70°, β = 93.71° and γ = 109.49° (Almond and Albrecht-Schmitt, American Mineralogist 89, 976, 2004; COD 9003478). The relaxed volume is 1.8% larger. In the measured cell, the relaxed fractional coordinates put every atom within 0.04 Å of its measured place.", "Measured: volume 16.19 Å³/atom (diffraction)."], "structure": {"cell": {"a": 5.713, "b": 6.804, "c": 11.316, "alpha": 104.49, "beta": 93.83, "gamma": 109.58}, "sites": [["Sr", "2i", 0.1671, 0.2511, 0.4385], ["U", "2i", 0.3326, 0.7382, 0.8361], ["Se", "2i", 0.1953, 0.1892, 0.8762], ["Se", "2i", 0.2282, 0.6945, 0.342], ["O", "2i", 0.0583, 0.5177, 0.6562], ["O", "2i", 0.0628, 0.6643, 0.909], ["O", "2i", 0.1818, 0.9814, 0.7514], ["O", "2i", 0.1784, 0.8961, 0.4434], ["O", "2i", 0.3814, 0.4143, 0.8426], ["O", "2i", 0.402, 0.1336, 0.9695], ["O", "2i", 0.4005, 0.1888, 0.2428], ["O", "2i", 0.422, 0.6246, 0.4257]], "relaxed_in": "r²SCAN", "before_relaxation": {"source": "a measured one from the Crystallography Open Database", "space_group": "P-1", "cell": {"a": 5.672, "b": 6.763, "c": 11.262, "alpha": 104.7, "beta": 93.71, "gamma": 109.49}, "sites": [["Sr", "2i", 0.1652, 0.2527, 0.4413], ["U", "2i", 0.3323, 0.7407, 0.8374], ["Se", "2i", 0.1972, 0.1913, 0.8753], ["Se", "2i", 0.2294, 0.6935, 0.341], ["O", "2i", 0.0579, 0.5169, 0.6571], ["O", "2i", 0.0653, 0.6674, 0.9102], ["O", "2i", 0.1791, 0.9806, 0.7502], ["O", "2i", 0.1827, 0.8965, 0.4413], ["O", "2i", 0.3837, 0.4148, 0.8424], ["O", "2i", 0.4026, 0.132, 0.9678], ["O", "2i", 0.4027, 0.1893, 0.2405], ["O", "2i", 0.4238, 0.6234, 0.4242]]}}, "notes_on_the_results": {"notes": ["Through its 8 O, Sr shares edges with 3 Sr, 1 U and 2 Se, and corners with 2 U and 3 Se. Through its 7 O, U shares edges with 1 Sr, 1 U and 1 Se, and corners with 2 Sr and 3 Se. Through its 3 O, Se1 shares an edge with 1 U, and corners with 1 Sr and 2 U. Through its 3 O, Se2 shares edges with 2 Sr, and corners with 2 Sr and 1 U.", "The formation energy is relative to fcc Sr (ferromagnetic in r²SCAN, unlike the real metal; the moments lower that metal by about 8 meV per Sr atom), α-U, trigonal Se and O₂ molecules.", "The relaxed crystal is itself among the listed phases, one from the Materials Project, and the Materials Project or the COD lists a sample in its space group.", "No moments survive from a start with parallel spins.", "The band gap is direct, at a point near k = (0.19, 0.19, −0.63). The conduction bands are as low at Γ, to within 0.01 eV. Here k is in the reciprocal axes of the conventional cell."]}, "run_times": {"relaxation_and_ground_state": ["The learned potential PET-OMat, first guess at the structure, which DFT may not use (24 atoms): 11 s on 4 vCPUs (AMD EPYC).", "r²SCAN single point, 2 runs (24 atoms): 23 s (24 k-points, spin-polarised) and 23 s (120 k-points) on 16 vCPUs (AMD EPYC).", "r²SCAN single point (24 atoms, 18 k-points): 18 s on 4 vCPUs (AMD EPYC).", "r²SCAN relaxation (24 atoms, 24 k-points, 10 steps): 75 s on 16 vCPUs (AMD EPYC).", "r²SCAN single point with band energies, 2 runs (24 atoms, 24 k-points): 14 s (bands at 41 k-points) and 26 s (bands at 132 k-points) on 16 vCPUs (AMD EPYC).", "r²SCAN+SOC single point with band energies, 2 runs (24 atoms, 18 k-points): 1.7 min (bands at 14 k-points) and 38 min (with a search for the band edges over many further k-points) on 16 vCPUs (AMD EPYC).", "Together these used 11 vCPU-hours."]}}